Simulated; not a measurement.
{"formula": "V3ICl7", "space_group": "P3m1", "property": "magnetic ordering temperature, exchange couplings and magnons", "method": {"name": "r²SCAN linear response, with a classical Monte Carlo", "program": "The DFT code and UppASD 6.0.2"}, "notes": ["These values belong to the calculated collinear order, which may well not be the real one, and another order would have others.", "The spins are turned slightly, with all the electrons free to relax, and the energy is mapped on E = −Σ J e·e over pairs of unit vectors, so a positive J favours parallel spins.", "The response leaves out the U with which the crystal was relaxed.", "The model leaves out anisotropy, which can hold a collinear order against a small gain.", "The Curie–Weiss temperature is much rougher than an ordering temperature, and can have the wrong sign where couplings compete.", "A coupling's neighbours are the number of such pairs that an atom of its first site has, on average.", "The values leave out spin–orbit coupling.", "The remaining notes are on the crystal's structure and ground state.", "r²SCAN+U+rVV10 can choose the wrong magnetic order, or give one to a crystal that really has none."], "caution": "Some of these results are doubtful; see the notes after them.", "values": {"neel_temperature_K": null, "mean_field_temperature_K": null, "curie_weiss_temperature_K": 77, "model_keeps_the_order": false, "magnon_bandwidth_meV": null, "mean_spins_with_what_they_induce_μB": {"V": 2.3}, "chief_couplings": [{"pair": "V–V", "distance_Å": 3.53, "neighbours": 0.667, "spins": "parallel", "J_meV": 8.4}, {"pair": "V–V", "distance_Å": 3.53, "neighbours": 1.33, "spins": "opposed", "J_meV": -3.5}, {"pair": "V–V", "distance_Å": 3.69, "neighbours": 0.667, "spins": "parallel", "J_meV": 9.8}, {"pair": "V–V", "distance_Å": 3.69, "neighbours": 1.33, "spins": "parallel", "J_meV": 6.4}, {"pair": "V–V", "distance_Å": 6.1, "neighbours": 2, "spins": "parallel", "J_meV": 0.26}, {"pair": "V–V", "distance_Å": 6.25, "neighbours": 4, "spins": "67% opposed", "J_meV": {"from": 0.9, "to": 1.5}}, {"pair": "V–V", "distance_Å": 7.22, "neighbours": 6, "spins": "67% opposed", "J_meV": {"from": -0.7, "to": -0.1}}]}, "structure": {"cell": {"a": 7.215, "c": 6.101}, "sites": [["V", "3d", 0.1704, 0.8296, 0], ["I", "1a", 0, 0, 0.2948], ["Cl", "1b", "1/3", "2/3", 0.7595], ["Cl", "3d", 0.4894, 0.5106, 0.2145], ["Cl", "3d", 0.8418, 0.1582, 0.7957]], "relaxed_in": "r²SCAN+U+rVV10 (U = 1 eV on V)", "starting_structure": "a guess, made by putting other elements into another crystal's structure, and relaxing or resizing it with learned potentials"}, "ground_state": {"method": "r²SCAN+U+rVV10", "program": "dft", "energy_above_hull_meV_per_atom": 37, "magnetic_order": "antiferromagnetic", "kind_of_order_is_decided_in_this_method": false}, "notes_on_the_results": {"notes": ["An oxide or a halide without a gap is often a false metal, whose couplings can be far from the real crystal's.", "In this calculation it has a gap of only 0.08 eV. That is judged on a k-mesh, between whose points so narrow a gap may close.", "All of one atom's couplings add up to: V +25.6 meV. In such a sum each counts as positive where it favours this order. The model fades them out between 7 and 14 Å, and each sum is of the faded ones, though the chief couplings are given whole. Pairs that the crystal's symmetry relates have different couplings in this order, which no Heisenberg model on a rigid lattice would give. One cause may be that the order strains the cell, so that the pairs' lengths differ from those listed by up to 0.03 Å. The couplings are therefore averaged for all but the magnons, and then add up to: V +14.6 meV. In the model, parallel spins lie 2.8 meV per spin below this order, with the structure held.", "Cooled in UppASD, the model ends in another collinear order, 2.7 meV per spin below this order. That gain is 27.3% of the cooled state's energy. In that state the V–V pairs at 6.25 Å that are opposed in this order have a mean cosine of +1.00, and the V–V pairs at 7.22 Å that are opposed in this order have a mean cosine of +1.00.", "In a classical Monte Carlo (UppASD) the cooled state orders at 35 K, against 78 K in mean field. Since that state isn't the collinear order that was calculated, neither of its temperatures is given as a value. Couplings from small turns may not hold so far from the calculated order, so they suggest only that turning some spins would lower it.", "The response is on a k-mesh of 160 points, with a smearing of 0.1 eV. The DFT code warned that this smearing is too wide for a gap on that mesh, so the couplings may be far from those at 0 K.", "The remaining notes are on the crystal's structure and ground state.", "The magnetic order is undecided, since the lowest states are too close to rank with confidence.", "In its magnetic order, a distortion strains the crystal by up to 0.6% and shifts atoms by up to 0.07 Å, which is averaged out in the structure that is given."]}, "run_times": {"this_property": ["r²SCAN single point (22 atoms, 36 k-points, spin-polarised, light settings): 68 s on 16 vCPUs (Intel Xeon).", "r²SCAN single point with exchange couplings (22 atoms, 160 k-points, spin-polarised): 17 min on 16 vCPUs (Intel Xeon).", "UppASD, classical Heisenberg Monte Carlo temperature scan with the model's ground state and spin waves (6 spins and 372 couplings per cell, supercells of some thousands of spins): 2.2 min on 2 vCPUs (AMD EPYC).", "Together these used 5.0 vCPU-hours."]}}